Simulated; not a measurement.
{"formula": "ScRh2Sn", "space_group": "P4/mmm", "property": "Bader charges", "method": {"name": "r²SCAN, with Bader's analysis of the density", "program": "our DFT code", "known_error": "In our tests on over 100 crystals, our DFT code's and VASP's mean charges of an element differed by 0.01 e in the median, and by about 0.3 e at most, in perchlorates, where our DFT code's match a calculation with all the electrons."}, "notes": ["A Bader charge is not an oxidation state: in a salt it's usually smaller, and in an alloy it also counts how the atoms share the space.", "Our own script averages the atoms' charges, and gives any maximum of the density on a bond between two like atoms of a non-metal or metalloid to those atoms.", "Electrons between the atoms, as in an electride, count as an atom's unless the density has a maximum there.", "The values leave out spin–orbit coupling."], "caution": "The crystal's structure or ground state is in some doubt; see the notes after the results.", "structure": {"cell": {"a": 4.324, "c": 3.526}, "sites": [["Sc", "1a", 0, 0, 0], ["Rh", "2e", 0, 0.5, 0.5], ["Sn", "1c", 0.5, 0.5, 0]], "relaxed_in": "r²SCAN", "starting_structure": "a calculated one from the Open Quantum Materials Database"}, "values": {"mean_charges_e": {"Sc": 1.61, "Rh": -0.98, "Sn": 0.35}, "mean_basin_volumes_Å3": {"Sc": 9.8, "Rh": 19.4, "Sn": 17.3}}, "ground_state": {"method": "r²SCAN", "program": "our DFT code", "energy_above_hull_meV_per_atom": 63, "magnetic_order": "none"}, "notes_on_the_results": {"notes": ["The remaining notes are on the crystal's structure and ground state.", "The crystal lies 63 meV per atom above another structure of this formula, one from OQMD in space group I4/mmm."]}, "run_times": {"this_property": ["Our DFT code, r²SCAN single point with Bader charges (4 atoms, 3,146 k-points): 17 s on 4 vCPUs (Intel Xeon)."]}}